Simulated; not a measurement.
{"formula": "Sr5Sn3", "space_group": "I4/mcm", "property": "optical response and colour of a metal", "method": {"name": "r²SCAN", "program": "dft", "known_error": "In our tests on 21 metals, its reflectance near 633 nm missed the measured one by 4 percentage points in the median, but by 19 to 28 in copper, TiN and AuAl₂, and in an earlier test by 38 in VN."}, "notes": ["The spectrum is that of independent particles, without local fields or spin–orbit coupling. The free electrons' damping isn't calculated, but taken as 0.1 eV. The transitions between bands are smeared by 0.1 eV, and their lifetimes, which would smooth peaks and dips, are left out.", "A reflectance is a flat surface's at normal incidence, and the colour is that of its mirror reflection in daylight. They and ε are means over polarisations. The film is free-standing and has that mean ε, and the sunlight is AM1.5G. The sphere is far smaller than the wavelength, and a value for a range is a mean over photon energy."], "caution": "Some of these results are doubtful; see the notes after them.", "structure": {"cell": {"a": 8.608, "c": 16.438}, "sites": [["Sr", "4c", 0, 0, 0], ["Sr", "16l", 0.1787, 0.6787, 0.1401], ["Sn", "4a", 0, 0, 0.25], ["Sn", "8h", 0.3803, 0.8803, 0]], "relaxed_in": "r²SCAN", "starting_structure": "a measured one from the Crystallography Open Database"}, "values": {"unscreened_plasma_energy_of_free_electrons_eV": null, "polarisation_of_plasmon_and_onset": "none, as they are those of the mean ε", "lowest_plasmon_eV": null, "interband_onset_eV": null, "reflectance_percent": {"450 nm": 52, "550 nm": 52, "633 nm": 50, "650 nm": 48}, "permittivity_at_633_nm": {"ε1": 17, "ε2": 21}, "interband_ε2": {"0.5 eV": 3.5, "0.75 eV": 6.7, "1 eV": 7.7, "1.25 eV": 8.8, "1.5 eV": 11, "2 eV": 23, "3 eV": 8.4, "5 eV": 4.6}, "colour_CIELAB": {"L*": 77, "a*": -1, "b*": 0, "C*": 1}, "sunlight_absorbed_by_an_opaque_piece_percent": 56, "daylight_through_a_10_nm_film_percent": 21, "width_of_hyperbolic_range_eV": 0.0, "absorption_of_a_small_sphere_in_water_um2_per_um3": {"400 to 700 nm": 17, "700 to 1350 nm": 3.2}, "mean_interband_ε2_from_800_to_2500_nm": 7.9}, "ground_state": {"method": "r²SCAN", "program": "dft", "energy_above_hull_meV_per_atom": 4, "magnetic_order": "none"}, "notes_on_the_results": {"notes": ["In this method it is a semimetal, whose few free carriers depend on how the Fermi level is smeared. Their plasma energy comes out about 0.7 eV (0.7 across c and 0.6 along c), which is too rough to count as a value, and the plasmon gets none either.", "Up to 8 eV, the mean ε₂ of the transitions between bands has a local peak of 23 at 2.1 eV. It is already over 1 at 0.3 eV, the lowest energy that is looked at, so no onset is given.", "The absorption of a small sphere of it in water has no strong, clear peak between 0.5 and 5 eV, but rises to 92 μm² per μm³ by 5 eV. The sphere's plasmon needs ε₁ near −3.5 and a small ε₂.", "From 2.39 eV to 2.49 eV, ε₁ is negative for one polarisation and positive for another. But to count as hyperbolic it has to be larger in size than ε₂ in both, and no such range is 0.05 eV wide. Within that stretch it comes nearest at 2.44 eV, where ε is −1.8 + 17i across c and 2.1 + 21i along c.", "The remaining notes are on the crystal's structure and ground state.", "The ground state's bands, in r²SCAN, touch or overlap only slightly, and that functional can close a real gap.", "Spin–orbit coupling takes the ground state's density of states at the Fermi level from 0.17 to 0.12 per eV per atom."]}, "run_times": {"this_property": ["r²SCAN single point with independent-particle optics (16 atoms, 5×5×5 k-mesh, 210 empty bands): 14 min on 16 vCPUs (AMD EPYC)."]}}